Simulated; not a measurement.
{"step": "a step that breaks Ga59–O220, O142–Si165 and Si174–H250 and forms Ga46–O142, Ga59–O104 and O203–H250, which the search gave in place of Si–H–Si → Si–Si + H on a nearby anion, in a cell of charge +1", "site": "a vacancy of O", "place": "1.5 Å into the amorphous SiO₂ from interface 1, β-Ga₂O₃(-201) under amorphous SiO₂", "stack": "amorphous SiO₂ on β-Ga₂O₃(-201)", "model": "The clean cell has 249 atoms and is 10.6 × 10.6 Å in the plane. It repeats 14 Å of β-Ga₂O₃ and 13 Å of amorphous SiO₂, with no vacuum. The periodic stack has 14 Å of β-Ga₂O₃(-201), at its own lattice, and 13 Å of amorphous SiO₂, with two abrupt interfaces and no hydrogen. The glass was melted and quenched between the crystal's faces, with springs to keep the crystal whole, on the learned potential NEP89, and then annealed on the learned potential PET-MAD, while a restraint kept the layers from polarising along the normal. This one was chosen from 8 that r²SCAN relaxed, by their energies, gaps, built-in fields and odd coordinations. r²SCAN aged it by keeping whichever of 210 local disturbances lowered it, and relaxed its atoms and its period. In r²SCAN its highest filled orbital is a tail state, mostly on one O atom. It is one model of many possible local structures. In HSE06 the clean stack has filled states on O up to 0.4 eV over the crystal's valence edge, which can take a hole from a defect.", "method": "Plane-wave PAW DFT in our DFT code, with waves that fade out about a cutoff of 510 eV and end at 561, the one k-point (¼, ¼, ¼) and 0.01 eV of Gaussian smearing. A model of springs sketched routes for this step, with its possible partners and the sides from which they meet. PET-MAD and another learned potential followed those, and proposed 6 routes. The meta-GGA r²SCAN took a single point at each one's top, and relaxed the ends of each, with all atoms free in a fixed lattice. It ran a climbing-image nudged elastic band of five inner images on 1 of them. The screened hybrid HSE06 then relaxed that route's ends and band again. The values in the double range-separated hybrid HISS are single points on HSE06's structures. A charge's periodic images are removed by this study's own solution of Komsa and Pasquarello's model for layered dielectrics. A band edge is the bulk's in the same functional, lined up by the potential in its layer. Every functional's start, top and end were solved with a search for lower electronic states. This is one step at one site of one model, and another mechanism can be lower. The energies have no vibrations, tunnelling or temperature.", "known_errors": "Against 10 measured activation energies of H₂'s reaction with dangling bonds and of the H's loss, with zero-point terms, HSE06 was 0.35 eV off on average (16% of their size). That missed our marks, but beat predicting no change between like cases. The others' mean misses were: HISS 0.36 eV (17%), r²SCAN 0.39 eV (18%). At the Si and Ge of a channel, its barriers counted from H₂ in the gas were on average 0.33 eV too low (21%), and its energies to free an H atom 0.48 eV too high (18%). Some of the measured barriers count from H₂ dissolved in the oxide, which could move that first error by 0.1 eV (6%) either way. Those are all in Si, SiGe, SiC or SiO₂, and no other material's, passivant's or step's energy was checked. In 162 cases drawn at random, a wider search from another seed found a top over 0.1 eV lower in r²SCAN for 11, by up to 1.05 eV (65% of its barrier). In 124 cases, VASP's r²SCAN barrier on the same structures differed by 0.01 eV on average (0.9%).", "notes": ["The path was begun for the named step, so a more direct one between these ends can be much lower.", "In HSE06 and r²SCAN the step between the relaxed ends differs from its name, as O142–Si165 also breaks, Si165–H250 is parted at both ends and Si165–Si174 is parted at both ends.", "In HSE06 and r²SCAN H250 starts on Si174 alone, and not midway in a bond.", "In HSE06 and r²SCAN an atom over 5 Å away moves by over 0.4 Å between the ends, so the energies may include a change in the stack itself."], "conventions": "The reaction energy is the end's less the start's. Each is this route's own local minimum, with the reactants or the products side by side, and their lowest form can lie well under it. Atoms keep their numbers in the clean stack, but for added ones and the site's own H, which follow those, and z runs across the layers. Each near atom is given in one periodic image, so a bond may cross the cell's edge. An IAO charge is an atom's charge in our DFT code's intrinsic atomic orbitals. This thin cell's gap is wider than the bulk's, so it can hold a carrier on atoms that it would leave in a thick layer.", "bonds_in_HSE06": {"broken": ["Ga59–O220", "O142–Si165", "Si174–H250"], "formed": ["Ga46–O142", "Ga59–O104", "O203–H250"]}, "barrier_eV": {"HSE06": 3.05, "HISS": 3.35, "r²SCAN": 2.95}, "reverse_barrier_eV": {"HSE06": 1.62, "HISS": 1.7, "r²SCAN": 1.49}, "reaction_energy_eV": {"HSE06": 1.43, "HISS": 1.66, "r²SCAN": 1.46}, "agreement_of_the_functionals": {"spread_of_the_barrier": "0.40 eV, or 13% of HSE06's barrier", "all_give_the_reaction_energy_one_sign": true}, "paths": {"HSE06": {"distance_along_it_angstrom": [0.0, 1.65, 3.12, 4.54, 6.1, 7.5, 8.87], "uncorrected_energy_eV": [0.0, 0.07, -0.01, 0.39, 3.08, 2.17, 1.42], "lengths_angstrom": {"Ga46–O142": [2.49, 2.51, 2.54, 2.2, 1.95, 1.95, 1.95], "Ga59–O104": [3.27, 2.83, 2.09, 2.1, 2.07, 2.05, 2.04], "Ga59–O220": [2.13, 3.15, 4.19, 4.08, 4.0, 3.55, 3.28], "O142–Si165": [1.73, 1.73, 1.73, 1.83, 3.13, 3.41, 3.4], "Si165–Si174": [4.71, 4.79, 4.95, 4.54, 3.45, 2.86, 2.7], "Si165–H250": [3.26, 3.34, 3.63, 3.25, 2.61, 2.92, 3.77], "Si174–H250": [1.46, 1.47, 1.46, 1.46, 1.88, 2.39, 2.56], "O203–H250": [3.49, 3.15, 2.65, 2.45, 1.31, 0.97, 1.02], "O220–H250": [2.54, 2.55, 2.6, 2.6, 2.48, 2.12, 1.45]}}, "r²SCAN": {"distance_along_it_angstrom": [0.0, 1.49, 2.89, 4.49, 6.01, 7.34, 8.71], "uncorrected_energy_eV": [0.0, 0.09, 0.08, 0.52, 2.98, 2.19, 1.45], "lengths_angstrom": {"Ga46–O142": [2.46, 2.48, 2.51, 2.17, 1.96, 1.95, 1.96], "Ga59–O104": [3.3, 2.98, 2.12, 2.12, 2.08, 2.06, 2.05], "Ga59–O220": [2.13, 2.92, 4.0, 4.07, 4.01, 3.59, 3.27], "O142–Si165": [1.74, 1.74, 1.74, 1.88, 3.15, 3.39, 3.38], "Si165–Si174": [4.7, 4.74, 4.85, 4.48, 3.42, 2.88, 2.7], "Si165–H250": [3.25, 3.29, 3.45, 3.19, 2.57, 2.99, 3.77], "Si174–H250": [1.46, 1.46, 1.47, 1.46, 1.89, 2.35, 2.55], "O203–H250": [3.49, 3.23, 2.84, 2.44, 1.31, 0.97, 1.03], "O220–H250": [2.54, 2.53, 2.61, 2.61, 2.49, 2.0, 1.44]}}}, "hydrogen's_vibrations_in_r²SCAN": {"moving_atoms_with_all_others_held": ["H250"], "harmonic_modes_per_cm": {"start": [779, 819, 2319], "top": ["1229i", 965, 1196], "end": [987, 1332, 2378]}, "zero_point_energy_to_add_eV": {"barrier": {"H": -0.109, "D": -0.077}, "reverse_barrier": {"H": -0.157, "D": -0.111}, "reaction_energy": {"H": 0.048, "D": 0.034}}}, "rates": {"about": "Estimates as (kT/h) exp(−barrier/kT), with any zero-point term above, and with no entropy or tunnelling. They are for atoms that already lie as at that end, so the supply of a reactant isn't in them. A barrier under 0.15 eV has none, nor has a path with no top between its ends, or an end that is held or that lies over a dip. The isotope ratio is from the harmonic partition functions of the modes above. An error of 0.1 eV is a factor of 18 at 125 °C, and of 6 at 400 °C.", "forward at 125 °C": {"log10_per_second": {"HSE06": -24.3, "HISS": -28.1, "r²SCAN": -23.0}, "spread_in_decades": 5.1, "rate_over_that_with_D_for_every_moving_H": 2.7}, "forward at 400 °C": {"log10_per_second": {"HSE06": -8.9, "HISS": -11.1, "r²SCAN": -8.1}, "spread_in_decades": 3.0, "rate_over_that_with_D_for_every_moving_H": 1.9}, "reverse at 125 °C": {"log10_per_second": {"HSE06": -5.6, "HISS": -6.6, "r²SCAN": -4.0}, "spread_in_decades": 2.6, "rate_over_that_with_D_for_every_moving_H": 3.8}, "reverse at 400 °C": {"log10_per_second": {"HSE06": 2.2, "HISS": 1.6, "r²SCAN": 3.2}, "spread_in_decades": 1.6, "rate_over_that_with_D_for_every_moving_H": 2.2}}, "electrons_in_HSE06": {"gap of β-Ga₂O₃, eV": 4.19, "start": {"iao_charges": {"H250": -0.15, "Si174": 1.57, "Si165": 1.81, "O220": -0.84}}, "top": {"iao_charges": {"H250": 0.14, "Si174": 1.4, "Si165": 1.65, "O220": -0.92}, "localised orbitals over the valence edge of β-Ga₂O₃": [{"eV": 0.6, "spin": "both", "filling": 1.0, "largest_shares": {"H250": 0.25, "Si174": 0.17, "O203": 0.13, "Si165": 0.11}}, {"eV": 4.34, "spin": "both", "filling": 0.0, "largest_shares": {"Si165": 0.26, "H250": 0.09, "Si174": 0.07, "O124": 0.05}}]}, "end": {"iao_charges": {"H250": 0.39, "Si174": 1.37, "Si165": 1.42, "O220": -0.88}, "localised orbitals over the valence edge of β-Ga₂O₃": [{"eV": -0.2, "spin": "both", "filling": 1.0, "largest_shares": {"Si174": 0.2, "Si165": 0.17, "O206": 0.07, "O227": 0.06}}]}}, "ends_in_HSE06": {"start": [{"atom": "H250", "bonds_angstrom": {"Si174": 1.458}}, {"atom": "Si174", "bonds_angstrom": {"H250": 1.458, "O222": 1.603, "O206": 1.619, "O220": 1.671}, "bond_angles_degrees": [98.3, 108.3, 111.2, 112.4, 112.7, 113.1]}, {"atom": "Si165", "bonds_angstrom": {"O227": 1.608, "O235": 1.617, "O124": 1.645, "O142": 1.732}, "bond_angles_degrees": [94.3, 105.8, 109.5, 114.0, 115.8, 116.1]}, {"atom": "O220", "bonds_angstrom": {"Si174": 1.671, "Si182": 1.696, "Ga59": 2.13}, "bond_angles_degrees": [96.0, 126.7, 131.9]}], "end": [{"atom": "H250", "bonds_angstrom": {"O203": 1.024}}, {"atom": "Si174", "bonds_angstrom": {"O222": 1.625, "O206": 1.652, "O220": 1.683}, "bond_angles_degrees": [98.2, 102.9, 111.0]}, {"atom": "Si165", "bonds_angstrom": {"O227": 1.642, "O235": 1.657, "O124": 1.685}, "bond_angles_degrees": [104.3, 106.5, 111.1]}, {"atom": "O220", "bonds_angstrom": {"Si174": 1.683, "Si182": 1.684}, "bond_angles_degrees": [135.6]}]}, "near_atoms_in_HSE06_angstrom": {"start": {"H250": [0.07, -1.83, 0.25], "O203": [-0.3, 1.6, -0.26], "Si174": [-1.17, -1.58, 0.97], "O220": [-2.06, -0.47, 0.09], "Si171": [-0.32, 2.4, 1.11], "Si165": [2.99, -1.99, -1.2], "O235": [3.06, -0.5, -0.6], "Ga58": [0.33, 1.99, -1.92], "O206": [-0.9, -1.05, 2.48], "O184": [-0.95, 1.51, 2.32], "O222": [-2.19, -2.81, 0.9], "O137": [-0.9, -1.19, -2.73], "Si168": [-0.39, 0.31, 3.23], "O149": [-1.41, 1.64, -2.65], "O124": [2.15, -1.98, -2.61], "Ga59": [-2.01, 0.1, -1.96], "Si152": [3.42, 0.95, -1.31], "O227": [2.55, -3.11, -0.13], "Si182": [-3.68, -0.04, 0.36], "O224": [-3.41, 1.3, -0.56], "O196": [-1.28, 3.74, 1.19], "O215": [-4.5, -1.31, -0.16], "O129": [3.95, 0.35, -2.81], "O141": [-3.68, -0.45, -2.57], "Si156": [-3.19, -3.68, 1.8], "O228": [-4.26, 0.41, 1.76], "Si181": [2.91, -4.41, 0.81], "Ga46": [3.59, -1.44, -3.97], "O104": [-3.1, 1.16, -4.85], "O142": [4.45, -2.58, -1.93], "Ga56": [4.02, -4.24, -2.84]}, "top, those over 0.1 Å from the start": {"H250": [0.0, 0.0, 0.0], "O203": [-0.11, 1.3, -0.13], "Si174": [-0.99, -1.21, 1.05], "O220": [-2.23, -0.17, 1.07], "Si171": [-0.14, 2.26, 1.2], "Si165": [1.88, -1.61, -0.84], "O235": [2.69, -0.27, -0.47], "Ga58": [0.22, 1.98, -1.9], "O206": [-0.34, -1.09, 2.55], "O184": [-0.69, 1.49, 2.5], "O222": [-1.71, -2.62, 0.69], "O137": [-0.97, -1.16, -2.92], "Si168": [-0.15, 0.29, 3.42], "O149": [-1.54, 1.78, -2.54], "O124": [1.77, -1.84, -2.45], "Ga59": [-2.2, 0.16, -2.91], "Si152": [3.29, 1.06, -1.26], "O227": [2.25, -2.95, -0.05], "Si182": [-3.71, -0.02, 0.46], "O224": [-3.5, 1.28, -0.52], "O196": [-1.14, 3.54, 1.09], "O215": [-4.16, -1.43, -0.18], "O129": [3.82, 0.39, -2.72], "O141": [-3.9, -0.41, -2.63], "Si156": [-2.87, -3.5, 1.44], "O228": [-4.83, 0.38, 1.54], "Si181": [2.94, -4.24, 0.72], "Ga46": [3.65, -1.49, -3.71], "O104": [-3.0, 1.01, -4.62], "O142": [4.53, -2.47, -2.26], "Ga56": [3.98, -4.19, -2.62]}, "end, those over 0.1 Å from the start": {"H250": [-1.04, 0.94, -0.08], "O203": [-0.33, 1.67, -0.17], "Si174": [-0.68, -1.47, 0.71], "O220": [-1.77, -0.27, 0.27], "Si171": [-0.22, 2.48, 1.27], "Si165": [1.59, -1.68, -0.74], "O235": [2.48, -0.31, -0.46], "Ga58": [0.2, 2.04, -1.99], "O206": [-0.28, -1.06, 2.26], "O184": [-0.78, 1.49, 2.4], "O222": [-1.71, -2.73, 0.69], "O137": [-1.0, -1.18, -2.9], "Si168": [-0.09, 0.26, 3.21], "O149": [-1.56, 1.76, -2.57], "O124": [1.68, -1.9, -2.4], "Ga59": [-2.22, 0.14, -2.95], "Si152": [3.2, 0.97, -1.2], "O227": [2.31, -2.99, -0.05], "Si182": [-3.44, -0.07, 0.34], "O215": [-4.09, -1.45, -0.15], "O129": [3.76, 0.33, -2.68], "O141": [-3.92, -0.41, -2.6], "Si156": [-2.89, -3.49, 1.53], "O228": [-4.15, 0.33, 1.72], "Si181": [2.97, -4.24, 0.74], "Ga46": [3.61, -1.5, -3.63], "O104": [-3.04, 0.99, -4.62], "O142": [4.54, -2.49, -2.22], "Ga56": [3.97, -4.2, -2.58]}}, "run_times": ["r²SCAN relaxation in our DFT code (249 atoms): 51 s on 16 vCPUs (AMD EPYC).", "r²SCAN single point with a search for lower states in our DFT code, 4 runs (249 atoms): 101 to 370 s each on 16 vCPUs (AMD EPYC).", "sketches of the reaction's routes from a model of springs: 3 s on 2 vCPUs (Intel Xeon).", "searches for saddles and their ends with a learned potential, and not DFT (249 atoms): 25 s on one shared H100.", "r²SCAN single point in our DFT code, 6 runs (249 atoms): 49 to 116 s each on 16 vCPUs (AMD EPYC, Intel Xeon, Intel Xeon 6975P-C, Intel Xeon Platinum 8488C).", "r²SCAN relaxation of a reaction's end in our DFT code, 10 runs (249 atoms): 69 to 503 s each on 16 vCPUs (AMD EPYC, AMD EPYC 9755, Intel Xeon, Intel Xeon 6975P-C).", "search of the reaction's routes with the learned potential PET-MAD (249 atoms): 911 s on 16 vCPUs (AMD EPYC).", "r²SCAN elastic band in our DFT code (249 atoms): 835 s on 16 vCPUs (AMD EPYC).", "HSE06 relaxation in our DFT code (249 atoms): 293 s on 16 vCPUs (AMD EPYC).", "HSE06 single point with a search for lower states in our DFT code (249 atoms): 37 s on one H200.", "HSE06 relaxation of a reaction's end in our DFT code, 2 runs (249 atoms): 376 to 732 s each on 16 vCPUs (Intel Xeon, Intel Xeon 6975P-C).", "HSE06 elastic band in our DFT code (249 atoms): 128 s on one H100.", "HSE06 single point with a search for lower states in our DFT code, 3 runs (249 atoms): 35 to 37 s each on one H100.", "HISS single point with a search for lower states in our DFT code, 4 runs (249 atoms): 50 to 61 s each on one H100.", "r²SCAN displacements of hydrogen in our DFT code, 3 runs (249 atoms): 164 to 476 s each on 16 vCPUs (AMD EPYC, Intel Xeon, Intel Xeon 6975P-C)."]}